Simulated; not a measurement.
{"formula": "NiTi3S6", "space_group": "R-3", "property": "relaxed structure and formation energy", "method": {"name": "r²SCAN", "program": "dft", "known_error": "On magnetic metals in our tests, it missed measured formation enthalpies by 0.08 eV per atom and volumes by 2% on average. Its competing phases and elements may have used any of our builds. Put on one zero, their energies agreed within 0.13 meV per atom in nine of ten, but about one magnetic run in fifty ended in another state."}, "notes": ["A learned potential took the relaxation's first steps, and DFT finished it. No distortion of lower symmetry was looked for, except any that an order of spins or orbitals brings, so the crystal may be unstable against one.", "The hull is built from a list of measured and predicted phases of these elements, in the same method. Most of those were relaxed by a learned potential and then loosely by DFT, which in a few left the potential's cell as it was.", "In our tests the cohesive energies of 22 transition metals missed by 0.4 eV per atom on average, and a compound carries its elements' errors in proportion.", "The states at the Fermi level are averaged over about 0.1 eV.", "A label such as Ti1 counts that element's sites, in the structure's order.", "Without a U, r²SCAN can turn an insulating sulfide or selenide with moments into a metal, as r²SCAN did GaV₄S₈ in our tests, though most such metals had no gap in HSE06 either.", "r²SCAN can give a metal moments that are too large, or that the real one lacks, and can choose the wrong order."], "structure": {"cell": {"a": 5.902, "c": 17.081}, "sites": [["Ni", "3a", 0, 0, 0], ["Ti", "3b", 0, 0, 0.5], ["Ti", "6c", 0, 0, 0.1715], ["S", "18f", 0.003, 0.3295, 0.0826]], "relaxed_in": "r²SCAN", "before_relaxation": {"source": "a measured one from the Crystallography Open Database", "space_group": "R-3", "cell": {"a": 5.88, "c": 16.98}, "sites": [["Ni", "3a", 0, 0, 0], ["Ti", "3b", 0, 0, 0.5], ["Ti", "6c", 0, 0, 0.163], ["S", "18f", 0.0027, 0.3403, 0.0803]]}}, "values": {"formation_energy_eV_per_atom": -1.395, "energy_above_hull_meV_per_atom": 0, "cohesive_energy_eV_per_atom": 5.04, "band_gap_eV": 0.0, "states_at_fermi_level_per_eV_per_atom": 0.43, "unenhanced_sommerfeld_coefficient_mJ_per_K2_per_mol_of_atoms": 1.0, "density_g_per_cm3": 3.81, "volume_Å3_per_atom": 17.18, "magnetic_order": "ferrimagnetic", "kind_of_order_is_decided_in_this_method": true, "net_moment_μB_per_formula_unit": 0.28, "dimensions_of_bonding": 3, "is_polar": false, "nearest_neighbours_Å": {"Ni–S": 2.4, "Ti–S": 2.41}, "neighbours": {"Ni": "6 S at 2.40 Å and 2 Ti at 2.93 Å [NiS₆ octahedron]", "Ti1": "6 S at 2.44 Å [TiS₆ octahedron]", "Ti2": "6 S (3 at 2.41 and 3 at 2.46 Å) and 1 Ni at 2.93 Å [TiS₆ octahedron]", "S": "1 Ni at 2.40 Å and 3 Ti (1 at 2.41, 1 at 2.44 and 1 at 2.46 Å)"}, "shortest_distances_of_other_pairs_Å": {"Ti–Ti": 3.41}, "lowest_mixture_of_other_formulas": [{"formula": "NiTi4S8", "space_group": "C2/m", "share_of_atoms": 0.65, "formation_energy_eV_per_atom": -1.42, "structure_is_from": "the Materials Project"}, {"formula": "NiTi2S4", "space_group": "Cm", "share_of_atoms": 0.35, "formation_energy_eV_per_atom": -1.343, "structure_is_by_analogy": true}], "energy_above_that_mixture_meV_per_atom": -2}, "measured": ["Measured at an unlisted temperature: a = 5.880 Å and c = 16.980 Å (Bulletin de la Societe Chimique de France, page 3063, 1972; COD 1534384). The relaxed volume is 1.4% larger. In the measured cell, the relaxed fractional coordinates put every atom within 0.15 Å of its measured place. One Ni atom's 2 nearest Ti in the measured crystal lie at a mean of 2.77 Å, and in the relaxed one the same atoms lie at a mean of 2.93 Å. Either the calculation or the measurement may be at fault, since published coordinates are often much less sure than the cell.", "Measured on Ni0.3333TiS2 (alloy): Sommerfeld coefficient 3 mJ/(K²·mol of atoms).", "Measured on Ni0.3333TiS2 (alloy): band gap 0 eV (a metal, no gap).", "Measured: volume 16.95 Å³/atom (diffraction)."], "notes_on_the_results": {"notes": ["Through its 6 S, Ni shares faces with 2 Ti, and corners with 12 Ti. Through its 6 S, Ti1 shares edges with 6 Ti, and corners with 6 Ni. Through its 6 S, Ti2 shares a face with 1 Ni, edges with 6 Ti, and corners with 3 Ni.", "The formation energy is relative to ferromagnetic fcc Ni, ω-Ti (lower in r²SCAN than its usual form) and orthorhombic S₈.", "Another structure of this formula, a measured one (COD 1534385) in space group P-31c, is level with the crystal, and has nearly the same volume.", "The relaxed crystal is itself among the listed phases, one from the Materials Project, and the Materials Project or the COD lists a sample in its space group."]}, "run_times": {"relaxation_and_ground_state": ["r²SCAN single point, 3 runs (10 atoms): from 8 s (320 k-points, light settings) to 9 s (100 k-points, spin-polarised, light settings) on 4 vCPUs (AMD EPYC), summing to 26 s.", "r²SCAN single point, 14 runs (spin-polarised): from 6 s (10 atoms, 100 k-points, light settings) to 45 s (20 atoms, 200 k-points, light settings) on 16 vCPUs (AMD EPYC), summing to 3.4 min.", "r²SCAN relaxation, 2 runs (spin-polarised): 15 s (10 atoms, 245 k-points, 7 steps) and 48 s (20 atoms, 324 k-points, 5 steps) on 16 vCPUs (AMD EPYC).", "r²SCAN single point with band energies (10 atoms, 648 k-points, bands at 246 k-points, spin-polarised): 19 s on 16 vCPUs (AMD EPYC).", "Together these used 78 vCPU-minutes."]}}